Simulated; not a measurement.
{"formula": "Zn2MnTa2O8", "space_group": "C2/c", "property": "a calculation that gave no result", "of": {"calculation": "a search for hops in a learned potential", "settings": {"ion": "Zn", "by": "interstitial"}}, "method": {"name": "a search for hops in a learned potential, for the crystal as relaxed in r²SCAN+U (U = 1.7 eV on Mn)", "program": "UPET 0.3.1, and the DFT code"}, "notes": ["The remaining notes are on the crystal's structure and ground state.", "In our tests on oxides of divalent Mn or Ni, the gap in r²SCAN with a U was mostly too narrow, by up to 1.8 eV.", "r²SCAN+U can choose the wrong magnetic order, or give one to a crystal that really has none."], "structure": {"cell": {"a": 19.35, "b": 5.911, "c": 5.243, "beta": 90.22}, "sites": [["Zn", "8f", 0.22, 0.1522, 0.2341], ["Mn", "4e", 0, 0.156, 0.25], ["Ta", "8f", 0.1173, 0.3404, 0.7339], ["O", "8f", 0.0609, 0.1254, 0.5935], ["O", "8f", 0.0718, 0.3908, 0.0656], ["O", "8f", 0.1805, 0.396, 0.4354], ["O", "8f", 0.1941, 0.1466, 0.8649]], "relaxed_in": "r²SCAN+U (U = 1.7 eV on Mn)", "starting_structure": "a measured one from the Crystallography Open Database"}, "ground_state": {"method": "r²SCAN+U", "program": "dft", "energy_above_hull_meV_per_atom": 8, "magnetic_order": "antiferromagnetic"}, "notes_on_the_results": {"notes": ["No barrier is given for interstitial Zn in all three directions, since the search in the learned potential failed to reach the saddle of a hop that may decide the barrier. So DFT had no sound path to calculate. The search ran in the learned potential PET-OMat, in a supercell of 104 atoms that repeats every 7.9 Å, with the crystal's lattice held. The interstitial and its saddles were then relaxed again in a cell of 312 atoms (11.8 Å), whose energies are given. The potential has no notion of charge. The interstitial can rest in several forms. Form A is at (0.00, 0.58, 0.25), with 6 O at 2.07 to 2.11 Å, 2 Ta at 2.65 Å and 3 Mn at 2.77 to 3.02 Å. Form B, which is 0.05 eV lower, is at (0.38, 0.61, 0.26), with 6 O at 2.00 to 2.32 Å, 1 Mn at 2.68 Å, 4 Ta at 2.85 to 3.26 Å and 1 Zn at 2.47 Å. Energies are counted from the interstitial's lowest form. The interstitial's lowest hops are one from form A to form A, of 2.79 Å in the bc plane, with its saddle at 0.81 eV; one from form B to form B, of 2.90 Å in the bc plane, at 0.84 eV (1.23 in the smaller cell); one from form B to form A, of 3.65 Å, at 1.31 eV; one from form B to form B, of 4.64 Å along a, at 1.35 eV; one from form B to form B, in which 2 atoms move together, by 4.22 and 1.96 Å, at 2.44 eV in the smaller cell. A saddle that is given only for the smaller cell couldn't be followed into the larger. Of 21 candidate hops, 19 were followed to a saddle, and 13 of those proved to be several hops in a row. As the potential relaxes them, without DFT, the hops that it followed to a saddle cross the crystal in all three directions at 2.44 eV, which is at best an upper limit. That figure doesn't count as a value. Halfway along, and roughly relaxed by the potential in the smaller cell, one hop whose saddle wasn't reached lies at 1.27 eV (though its saddle is probably over 1.91). The search broke down there, so that is no result. Its band had its highest image at 3.83 eV when given up, which is no result either. Every barrier, place, length and energy here, but the perfect crystal's, comes from structures that the learned potential relaxed and DFT didn't. Fixed settings of the search for hops, unless a run says otherwise: BFGS relaxes the defect's forms to 0.015 eV/Å or for 150 steps, whichever comes first. Each hop is first relaxed halfway along, in up to 5 of the roomiest ways past the atoms in between. Only hops that may bear on a barrier, and a few more, get a band, by one of those ways. Another way gets one only if its middle lies below that band's top, so a lower way can be missed. A band starts with 5 to 9 images between its ends, and has springs of 1 eV/Å² and the improved tangent. FIRE moves it to 0.3 eV/Å or for 25 steps, and then, with its top image climbing and looser limits for the others, to 0.04 eV/Å or for 80 steps. A band that passes a resting place is split there. A top image that hasn't settled is then moved on its own, by BFGS. A hop is given up if its ends relax to other places, if over 0.12 eV/Å is left on its top image, or if an atom jumps over 2.2 Å between images. In a larger cell BFGS relaxes each form and saddle to 0.01 eV/Å or for 110 steps, with a saddle kept from moving along its unstable mode, or along its band if none is found. It counts as lost there if its fastest atom's distance to one of its 4 nearest neighbours changes by over 0.3 Å. Any band still running 120 minutes into the search is stopped, and so is any relaxation at 180 minutes. Fixed settings of the denser bands in PET-OMat: up to 12 hops that still have no saddle, and may decide the easiest path or the barrier that was asked for, get such bands from two starts, and keep the lower. Those have 7 to 35 images between their ends, whatever number the run has set, and springs of 5 eV/Å². FIRE moves them whole for up to 250 steps, and only then do their top images climb, by BFGS. They are given up 220 minutes into the search, and in this potential the search's other two limits on time are 180 minutes longer than usual. In the supercell the potential has 0.86 eV for the saddle that limits its own easiest path, and on the same structures, with no atom moved, a second potential, MACE-MPA-0, has 0.74 eV."]}, "run_times": {"this_calculation": ["The learned potential PET-OMat, relaxations and nudged elastic bands for an interstitial's hops, then single points of the smaller cell in MACE-MPA-0 (105 atoms, at least 19 paths, minima and saddles relaxed again with 313 atoms): 5.2 h on 16 vCPUs (AMD EPYC)."]}}